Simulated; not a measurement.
{"formula": "Fe4NiPt", "space_group": "Pmmm", "property": "relaxed structure and formation energy", "method": {"name": "r²SCAN", "program": "dft", "known_error": "On magnetic metals in our tests, it missed measured formation enthalpies by 0.08 eV per atom and volumes by 2% on average. Its competing phases and elements may have used any of our builds. Put on one zero, their energies agreed within 0.13 meV per atom in nine of ten, but about one magnetic run in fifty ended in another state."}, "notes": ["A learned potential took the relaxation's first steps, and DFT finished it. No distortion of lower symmetry was looked for, except any that an order of spins or orbitals brings, so the crystal may be unstable against one.", "The values with spin–orbit coupling rest on a further run, with no atom moved and the spins started along c. All the others leave it out.", "The hull is built from a list of measured and predicted phases of these elements, in the same method. Most of those were relaxed by a learned potential and then loosely by DFT, which in a few left the potential's cell as it was.", "In our tests the cohesive energies of 22 transition metals missed by 0.4 eV per atom on average, and a compound carries its elements' errors in proportion.", "The states at the Fermi level are averaged over about 0.1 eV.", "A label such as Fe1 counts that element's sites, in the structure's order.", "The formation energy is relative to ferromagnetic bcc Fe, ferromagnetic fcc Ni and fcc Pt.", "Our list of phases has no other structure of this formula, so none was compared.", "r²SCAN puts the magnetic metals Cr, Fe and Co too low in energy beside many of their compounds, so one that has been made can seem unstable, most of all where that element is among its competing phases. In our tests, the formation energies of CoSb, Co₂P, Zr₂Co, HfCo₂, FeGe, FeSi and Cr₃Si lay about 0.1 to 0.2 eV per atom above measured ones, but those of Pt's alloys with Cr or Fe (CrPt₃, FePt, FePt₃ and Fe₃Pt) lay about as far below.", "r²SCAN can give a metal moments that are too large, or that the real one lacks, and can choose the wrong order."], "values": {"formation_energy_eV_per_atom": -0.118, "energy_above_hull_meV_per_atom": 61, "cohesive_energy_eV_per_atom": 4.95, "band_gap_eV": 0.0, "states_at_fermi_level_per_eV_per_atom": 0.57, "unenhanced_sommerfeld_coefficient_mJ_per_K2_per_mol_of_atoms": 1.35, "density_g_per_cm3": 10.57, "volume_Å3_per_atom": 12.49, "magnetic_order": "ferromagnetic", "kind_of_order_is_decided_in_this_method": true, "net_moment_μB_per_formula_unit": 13.0, "formation_energy_with_spin_orbit_eV_per_atom": -0.114, "band_gap_with_spin_orbit_eV": 0.0, "states_at_fermi_level_with_spin_orbit_per_eV_per_atom": 0.58, "dimensions_of_bonding": 3, "is_polar": false, "nearest_neighbours_Å": {"Fe–Ni": 2.5, "Fe–Fe": 2.52, "Fe–Pt": 2.62}, "neighbours": {"Fe1": "6 Fe (4 at 2.52 and 2 at 2.71 Å), 4 Pt at 2.62 Å and 1 Ni at 2.73 Å", "Fe2": "4 Ni at 2.50 Å, 7 Fe (4 at 2.52, 1 at 2.70 and 2 at 2.71 Å) and 1 Pt at 2.94 Å", "Ni": "10 Fe (8 at 2.50 and 2 at 2.73 Å) and 2 Ni at 2.71 Å [cuboctahedron]", "Pt": "10 Fe (8 at 2.62 and 2 at 2.94 Å) and 2 Pt at 2.71 Å"}, "lowest_mixture_of_other_formulas": [{"formula": "Fe5Pt", "space_group": "Cmmm", "share_of_atoms": 0.5, "formation_energy_eV_per_atom": -0.16, "structure_is_from": "Alexandria"}, {"formula": "Fe2NiPt", "space_group": "P4/mmm", "share_of_atoms": 0.333, "formation_energy_eV_per_atom": -0.246, "structure_is_from": "Alexandria"}, {"formula": "FeNi", "space_group": "P4/mmm", "share_of_atoms": 0.167, "formation_energy_eV_per_atom": -0.105, "structure_is_from": "the Materials Project"}], "energy_above_that_mixture_meV_per_atom": 61}, "structure": {"cell": {"a": 2.711, "b": 3.223, "c": 8.578}, "sites": [["Fe", "2q", 0, 0, 0.3181], ["Fe", "2t", 0.5, 0.5, 0.1575], ["Ni", "1a", 0, 0, 0], ["Pt", "1h", 0.5, 0.5, 0.5]], "relaxed_in": "r²SCAN", "before_relaxation": {"source": "a calculated one from the Alexandria database", "space_group": "Pmmm", "cell": {"a": 2.705, "b": 3.357, "c": 8.324}, "sites": [["Fe", "2q", 0, 0, 0.3178], ["Fe", "2t", 0.5, 0.5, 0.1584], ["Ni", "1a", 0, 0, 0], ["Pt", "1h", 0.5, 0.5, 0.5]]}}, "run_times": {"relaxation_and_ground_state": ["The learned potential PET-OMat, first guess at the structure, which DFT may not use (6 atoms): 11 s on 4 vCPUs (AMD EPYC).", "r²SCAN single point, 11 runs (6 atoms): from 9 s (120 k-points, spin-polarised) to 28 s (1,144 k-points, spin-polarised) on 4 vCPUs, summing to 3.2 min.", "r²SCAN single point, 30 runs (12 atoms, spin-polarised): from 8 s (288 k-points, light settings) to 37 s (600 k-points) on 16 vCPUs, summing to 7.3 min.", "r²SCAN relaxation, 8 runs (spin-polarised): from 14 s (6 atoms, 480 k-points, 8 steps) to 65 s (12 atoms, 572 k-points, 11 steps) on 16 vCPUs (AMD EPYC), summing to 4.2 min.", "r²SCAN single point with band energies (6 atoms, 1,144 k-points, bands at 486 k-points, spin-polarised): 15 s on 16 vCPUs (AMD EPYC).", "r²SCAN single point with density of states (6 atoms, 324 k-points, 2,592-point k-mesh for the density of states, spin-polarised): 12 s on 16 vCPUs (AMD EPYC).", "r²SCAN+SOC single point with density of states (6 atoms, 324 k-points, 2,592-point k-mesh for the density of states): 48 s on 16 vCPUs (AMD EPYC).", "Together these used 3.6 vCPU-hours."]}}